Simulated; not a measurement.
{"formula": "Ca2NiGa", "space_group": "R3m", "property": "relaxed structure and formation energy", "method": {"name": "r²SCAN+rVV10", "program": "dft", "known_error": "On layered crystals in our tests, it missed measured formation enthalpies by 0.08 eV per atom and volumes by 1.9% on average. Its competing phases and elements may have used one too. Put on one zero, their energies agreed within 0.13 meV per atom in nine of ten, but about one magnetic run in fifty ended in another state."}, "notes": ["A learned potential took the relaxation's first steps, and DFT finished it. No distortion of lower symmetry was looked for, except any that an order of spins or orbitals brings, so the crystal may be unstable against one.", "The hull is built from a list of measured and predicted phases of these elements, in the same method. Most of those were relaxed by a learned potential and then loosely by DFT, which in a few left the potential's cell as it was.", "In our tests the cohesive energies of 22 transition metals missed by 0.4 eV per atom on average, and a compound carries its elements' errors in proportion.", "The states at the Fermi level are averaged over about 0.1 eV.", "A label such as Ca1 counts that element's sites, in the structure's order.", "The formation energy is relative to fcc Ca, ferromagnetic fcc Ni and α-Ga.", "Our list of phases has no other structure of this formula, so none was compared."], "structure": {"cell": {"a": 4.124, "c": 21.864}, "sites": [["Ca", "3a", 0, 0, 0], ["Ca", "3a", 0, 0, 0.1738], ["Ni", "3a", 0, 0, 0.42], ["Ga", "3a", 0, 0, 0.7536]], "relaxed_in": "r²SCAN+rVV10", "before_relaxation": {"source": "a calculated one from the Alexandria database", "space_group": "R3m", "cell": {"a": 4.195, "c": 21.594}, "sites": [["Ca", "3a", 0, 0, 0], ["Ca", "3a", 0, 0, 0.1739], ["Ni", "3a", 0, 0, 0.4202], ["Ga", "3a", 0, 0, 0.7537]]}}, "values": {"formation_energy_eV_per_atom": -0.313, "energy_above_hull_meV_per_atom": 48, "cohesive_energy_eV_per_atom": 3.41, "band_gap_eV": 0.0, "states_at_fermi_level_per_eV_per_atom": 0.79, "unenhanced_sommerfeld_coefficient_mJ_per_K2_per_mol_of_atoms": 1.85, "density_g_per_cm3": 3.23, "volume_Å3_per_atom": 26.84, "magnetic_order": "none", "dimensions_of_bonding": 2, "is_polar": true, "nearest_neighbours_Å": {"Ni–Ga": 2.38, "Ca–Ga": 3.04, "Ca–Ni": 3.04}, "neighbours": {"Ca1": "3 Ni at 3.04 Å and 3 Ga at 3.05 Å", "Ca2": "3 Ga at 3.04 Å and 3 Ni at 3.05 Å", "Ni": "3 Ga at 2.38 Å and 6 Ca (3 at 3.04 and 3 at 3.05 Å)", "Ga": "3 Ni at 2.38 Å and 6 Ca (3 at 3.04 and 3 at 3.05 Å)"}, "shortest_distances_of_other_pairs_Å": {"Ca–Ca": 3.8}, "lowest_mixture_of_other_formulas": [{"formula": "Ca2Ni2Ga", "space_group": "C2/c", "share_of_atoms": 0.404, "formation_energy_eV_per_atom": -0.325, "structure_is_by_analogy": true}, {"formula": "Ca3Ni2Ga2", "space_group": "Pbcm", "share_of_atoms": 0.309, "formation_energy_eV_per_atom": -0.406, "structure_is_by_analogy": true}, {"formula": "Ca28Ga11", "space_group": "Imm2", "share_of_atoms": 0.287, "formation_energy_eV_per_atom": -0.363, "structure_is_from": "the Materials Project"}], "energy_above_that_mixture_meV_per_atom": 48}, "notes_on_the_results": {"notes": ["The strongest bonds, judged by their lengths, form layers, and the shortest contact between those is Ca–Ca at 4.22 Å.", "The relaxed crystal is itself among the listed phases, one from Alexandria.", "No lower state came from starting with parallel or opposed spins."]}, "run_times": {"relaxation_and_ground_state": ["The learned potential PET-OMat, first guess at the structure, which DFT may not use (4 atoms): 7 s on 4 vCPUs (Intel Xeon).", "r²SCAN+rVV10 single point, 7 runs: from 11 s (4 atoms, 338 k-points, light settings) to 29 s (4 atoms, 338 k-points, spin-polarised, light settings) on 4 vCPUs (AMD EPYC), summing to 2.0 min.", "r²SCAN+rVV10 single point, 2 runs (8 atoms, 196 k-points, spin-polarised, light settings): 17 to 27 s each on 16 vCPUs (AMD EPYC).", "r²SCAN+rVV10 relaxation (4 atoms, 392 k-points, 5 steps): 19 s on 4 vCPUs (AMD EPYC).", "r²SCAN+rVV10 relaxation (4 atoms, 2,048 k-points, 5 steps): 20 s on 16 vCPUs (AMD EPYC).", "r²SCAN+rVV10 single point with band energies (4 atoms, 500 k-points, bands at 213 k-points): 20 s on 4 vCPUs (AMD EPYC).", "Together these used 28 vCPU-minutes."]}}